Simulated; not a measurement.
{"formula": "SrBi2Ta2O9", "space_group": "Cmc2_1", "property": "electronic permittivity and Born charges", "method": {"name": "HSE06 perturbation theory, with the ions held, on the structure from r²SCAN+rVV10", "program": "dft", "known_error": "In our tests of HSE06 on 19 crystals without moments, the electronic permittivity was typically 2% from the measured one, and at worst 35% too low."}, "notes": ["The indices and the reflectance, at normal incidence, hold well below the gap and above the vibrations, and the polarisability is by Clausius and Mossotti's relation. A single permittivity is a mean over directions, and the single index and the reflectance follow from the mean electronic permittivity. The principal indices are listed lowest first, and the birefringence is their spread.", "Tensors have x along a and y in the plane of a and b, and a Born tensor is that of the atom at its site's listed position, with a row for each direction of the field. An element's sites are numbered in the structure's order.", "The structure's stability wasn't tested in HSE06.", "The values leave out spin–orbit coupling.", "The remaining notes are on the crystal's structure and ground state.", "A crystal with this formula and space group has been made, but this one began from another, predicted structure, and needn't have the same arrangement of atoms.", "Without spin–orbit coupling, a wide gap in r²SCAN+rVV10 of an oxide of Bi is typically within about 10% of the measured edge of absorption.", "With spin–orbit coupling a gap in r²SCAN+rVV10 is usually too narrow, so it needn't be nearer the real one than the gap without."], "values": {"electronic_permittivity": 4.24, "refractive_index": 2.06, "principal_refractive_indices": [2.024, 2.068, 2.082], "birefringence": 0.058, "reflectance_below_the_gap": 0.12, "electronic_polarisability_Å3_per_formula_unit": 28.3, "electronic_permittivity_tensor": [[4.33, 0, 0], [0, 4.1, 0], [0, 0, 4.28]], "born_charges_e": [{"site": "Sr", "mean": 2.44, "tensor": [[2.25, 0, 0], [0, 2.56, 0], [0, -0.01, 2.51]]}, {"site": "Bi", "mean": 3.55, "tensor": [[4.54, 0.01, -0.38], [0.32, 2.72, 0.06], [-0.37, -0.44, 3.39]]}, {"site": "Ta", "mean": 7.77, "tensor": [[7.5, 0.77, -0.03], [0.02, 8.0, 0.01], [-0.02, -0.04, 7.82]]}, {"site": "O1", "mean": -2.95, "tensor": [[-4.82, 0, 0], [0, -2.06, 0], [0, 0, -1.98]]}, {"site": "O2", "mean": -3.01, "tensor": [[-1.66, 0.03, 0.03], [0.01, -3.7, -1.95], [0, -1.93, -3.66]]}, {"site": "O3", "mean": -3.06, "tensor": [[-1.39, 0.01, 0], [0.01, -3.9, -2.26], [-0.01, -2.37, -3.89]]}, {"site": "O4", "mean": -2.67, "tensor": [[-5.97, -0.25, 0.41], [-0.63, -1.04, 0.02], [0.18, -0.06, -1.0]]}, {"site": "O5", "mean": -2.33, "tensor": [[-1.73, 0.43, -0.46], [0.31, -2.32, -0.84], [-0.17, -1.54, -2.93]]}]}, "measured": ["Measured: electronic permittivity 5.3.", "Measured on SrBi2Ta2O9 (Cmc21): refractive index 2.25 (film, at 1064 nm)."], "structure": {"cell": {"a": 30.001, "b": 5.529, "c": 5.512}, "sites": [["Sr", "4a", 0, 0.2452, 0], ["Bi", "8b", 0.1978, 0.2712, 0.4362], ["Ta", "8b", 0.0691, 0.2536, 0.4998], ["O", "4a", 0, 0.2088, 0.4981], ["O", "8b", 0.0556, 0.499, 0.7497], ["O", "8b", 0.0685, 0.0012, 0.2477], ["O", "8b", 0.131, 0.3241, 0.4983], ["O", "8b", 0.2154, 0.39, 0.7851]], "relaxed_in": "r²SCAN+rVV10", "starting_structure": "a calculated one from the Alexandria database"}, "ground_state": {"method": "r²SCAN+rVV10", "program": "dft", "energy_above_hull_meV_per_atom": 120, "magnetic_order": "none"}, "notes_on_the_results": {"notes": ["Light that passes straight through the layers has indices of 2.024 and 2.068, which differ by 0.044.", "The remaining notes are on the crystal's structure and ground state.", "The crystal lies 120 meV per atom above another structure of this formula, a measured one (COD 1525918) in space group Cmc2_1 too but with its atoms arranged differently."]}, "run_times": {"this_property": ["HSE06 single point (28 atoms, 24 k-points): 76 s on 16 vCPUs (Intel Xeon).", "HSE06 DFPT permittivity and Born charges with their ground state (28 atoms, 24 k-points, further k-points of its own for the field's response): 12 min on 32 vCPUs (Intel Xeon).", "Together these used 6.8 vCPU-hours."]}}